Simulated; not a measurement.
{"formula": "Ru2Ge3", "space_group": "Pbcn", "property": "Mössbauer parameters", "of": {"nucleus": "99Ru"}, "method": {"name": "r²SCAN", "program": "dft", "known_error": "In our tests its isomer shifts missed 11 measured ones by 0.06 mm/s on average, of a range of 1.9."}, "notes": ["The parameters are for atoms at rest. Velocities are for the γ ray of 89.4 keV. The coupling is eQVzz, for the excited level's tabulated quadrupole moment Q of +231 mb (Stone, IAEA, INDC(NDS)-0833, 2021). A site's number counts its element's sites in the structure's order.", "The isomer shift is against Ru metal, from the density at the nucleus by a straight line that is fitted to the measured shifts of 11 sites. Four of those are complex ions, which we calculated in salts of our own choice. We haven't compared this nucleus's calculated couplings with measured ones.", "The remaining notes are on the crystal's structure and ground state.", "In an intermetallic compound, boride, carbide or silicide of a transition metal, the gap in r²SCAN can be too wide as well as too narrow."], "structure": {"cell": {"a": 11.462, "b": 9.248, "c": 5.726}, "sites": [["Ru", "4c", 0, 0.0434, 0.25], ["Ru", "4c", 0, 0.5741, 0.25], ["Ru", "8d", 0.2462, 0.1877, 0.2414], ["Ge", "8d", 0.074, 0.2158, 0.9591], ["Ge", "8d", 0.1344, 0.3989, 0.4025], ["Ge", "8d", 0.1749, 0.0666, 0.5878]], "relaxed_in": "r²SCAN", "starting_structure": "a calculated one from the Materials Project"}, "values": {"sites": {"Ru1": {"isomer_shift_mm_per_s": -0.58, "quadrupole_coupling_mm_per_s": 0.38, "Vzz_1e21_V_per_m2": 4.88, "asymmetry": 0.65, "Vzz_axis": "at 40° to its shortest bond (to Ge)"}, "Ru2": {"isomer_shift_mm_per_s": -0.47, "quadrupole_coupling_mm_per_s": -0.53, "Vzz_1e21_V_per_m2": -6.86, "asymmetry": 0.8, "Vzz_axis": "along b"}, "Ru3": {"isomer_shift_mm_per_s": -0.55, "quadrupole_coupling_mm_per_s": 0.18, "Vzz_1e21_V_per_m2": 2.3, "asymmetry": 0.56, "Vzz_axis": "at 47° to its shortest bond (to Ge)"}}, "mean_isomer_shift_mm_per_s": -0.54}, "ground_state": {"method": "r²SCAN", "program": "dft", "energy_above_hull_meV_per_atom": 0, "magnetic_order": "none"}, "notes_on_the_results": {"notes": ["By Löwdin's projections, Ru1's d orbitals hold 7.49 electrons, and dxy + dx²−y² − (dxz + dyz)/2 − dz² is +0.05, with z along the axis of Vzz; Ru2's d orbitals hold 7.52 electrons, and dxy + dx²−y² − (dxz + dyz)/2 − dz² is −0.06, with z along the axis of Vzz; Ru3's d orbitals hold 7.49 electrons, and dxy + dx²−y² − (dxz + dyz)/2 − dz² is +0.04, with z along the axis of Vzz. These counts move charge from anions to cations, so they compare only between sites with like neighbours, and to about 0.03 electron. A positive imbalance makes Vzz more positive, but uneven p orbitals, which aren't counted, often outweigh it."]}, "run_times": {"this_property": ["r²SCAN single point with electric field gradients (40 atoms, 72 k-points): 27 s on 16 vCPUs (AMD EPYC).", "r²SCAN single point (40 atoms, 72 k-points): 51 s on 16 vCPUs (AMD EPYC).", "Together these used 21 vCPU-minutes."]}}